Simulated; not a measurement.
{"step": "SiH2N(CH3)2* → SiHN(CH3)2* + H*", "face": "NbSi₂(10-12)", "about": "Part of a network of reactions for the thermal atomic layer deposition of NbSi2 on itself. The slab was cut from the crystal at rev-vdW-DF2's lattice (a = 4.810, c = 6.607 Å), and is 7.6 Å thick, with its lowest 52% of atoms held and Si outermost. In rev-vdW-DF2 it had the lowest surface energy, by only 1 to 3%, of 24 endings of 6 low-index faces that aren't polar, each in its smallest cell, at chemical potentials midway between those of the film's equilibria with its two neighbouring solids. In rev-vdW-DF2's tests of this slab with Cl, CO and an adatom, a finer k-mesh than the energies' moved an energy of adsorption by up to 0.006 eV (0.5%), a wider cell (where the site was the same) by 0.01 eV (1.0%), and more held layers by 0.03 eV (2.5%), where the percentages are of those energies' mean size.", "method": "Plane-wave PAW DFT in our DFT code. rev-vdW-DF2 made the structures and vibrations, from starts that learned potentials proposed, and r²SCAN+rVV10, optB88-vdW and RPBE are single points on those structures. optB88-vdW is close kin to rev-vdW-DF2, so their agreement shows little, and RPBE has no dispersion, so it binds large fragments too weakly. A star marks what is adsorbed. Each fragment is alone in its cell on a clean face, where a film that grows is crowded and rough. Energies are electronic, with no zero-point energy unless they say so. The slab is Nb27Si60, with its lowest 45 atoms held, in a cell of 1.53 nm² by 25 Å, with a dipole correction. Its k-mesh is 2×2 shifted for structures and 3×3 shifted for energies, which are extrapolated from a Gaussian smearing of 0.2 eV. Each energy had a search for lower electronic states. rev-vdW-DF2's also tested for a magnet, and the other methods have spin only where it found one. Wavenumbers are with the slab held still, so by the reduced mass the stretch of a bond to one of its atoms is too low, by up to about half where that atom is much the lighter. Reactants and products are each at their lowest found, and apart, from runs that aren't among those timed here. Atoms count as bonded within 1.22 times the sum of their covalent radii plus 0.1 Å, and hollows of different stacking aren't told apart.", "search": "The learned potential PET-MAD began 18 scans and 40 guesses with the bonds half made, and refined the lowest, which it also tried at 24 other places. Another learned potential climbed from 32 copies of the lowest tops. DFT tried 4 of the lowest paths, and a lower one may exist. Moves between sites and conformers are taken to be faster than the step. One calculator jumped between all these structures, which is the likely cause of any warning on its trajectory's energy.", "known_errors": ["Against 15 barriers of small molecules on Ru, Rh, Ir and NiAl, derived from measurements (three are those of functionals that match molecular beams, one of them RPBE), the mean absolute error was 0.41 eV (46% of the mean size) in rev-vdW-DF2, 0.50 (55%) in r²SCAN+rVV10, 0.35 (39%) in optB88-vdW and 0.16 (18%) in RPBE. On average rev-vdW-DF2 put the 7 from the gas 0.56 eV (77%) too low, the 5 splittings on the surface 0.29 eV (31%) too low and the 3 recombinations 0.28 eV (22%) too high. In rev-vdW-DF2, 29 differences between them of over 0.2 eV (0.87 on average) were 58% off, and 86% had the right sign. So rev-vdW-DF2 missed our pass mark (0.2 eV and 25%, with differences under 50% off and 85% right in sign). RPBE met it. Trends between faces are barely tested. No measured case had a halogen, a precursor or a large ligand, or was on Mo or a silicide.", "A random 162 steps were searched again on PET-MAD alone, about three times as hard and from another seed. In rev-vdW-DF2 its top was over 0.1 eV lower (about 14% of a typical barrier) in 24, and that much higher in 11. Only 10 of the lower ones were converged saddles that lead to the products, and those were at most 0.5 eV lower.", "As a test of the program alone, VASP made r²SCAN+rVV10 single points on the same structures for 1099 steps of smaller fragments without spin. Its barriers differed from our DFT code's by a mean 0.004 eV (0.6% of their mean size), and by at most 0.03."], "outcome": "The top is a saddle that was converged on DFT's forces, with a negative curvature along its mode. DFT relaxations from its two sides gave the structures before and after it. Those could stop at 0.05 eV/Å, so either may be a shelf and no true minimum.", "top_above_the_reactants_eV": {"rev-vdW-DF2": 0.31, "r²SCAN+rVV10": 0.37, "optB88-vdW": 0.45, "RPBE": 0.43, "range": "0.14 eV, 36% of their mean size (0.14 eV without RPBE)"}, "reaction_energy_eV": {"rev-vdW-DF2": -0.19, "r²SCAN+rVV10": -0.18, "optB88-vdW": -0.05, "RPBE": -0.05, "range": "0.14 eV, 119% of their mean size (0.14 eV without RPBE)", "signs": "agree"}, "rates": {"about": "By transition-state theory, at kT/h over the highest in free energy of the top and the two sides, with no tunnelling, diffusion or count of equivalent paths. Where two fragments meet, a constant is per site, and is to be multiplied by both coverages. The adsorbate's atoms vibrate harmonically on a rigid slab, with imaginary modes and those under 50 cm⁻¹ raised to that, which understates the entropy of what is loosely bound.", "°C": [200, 300, 400], "forward": {"rev-vdW-DF2_zero_point_change_to_the_top_eV": -0.1, "rev-vdW-DF2_prefactor_over_the_top_at_300_°C_per_s": "6.2e+12", "log10_rate_constant_per_s": {"rev-vdW-DF2": [10.5, 11.0, 11.3], "r²SCAN+rVV10": [9.8, 10.4, 10.8], "optB88-vdW": [9.0, 9.7, 10.2], "RPBE": [9.2, 9.9, 10.4], "range": [1.5, 1.3, 1.1], "range_without_RPBE": [1.5, 1.3, 1.1]}}, "backward": {"rev-vdW-DF2_zero_point_change_to_the_top_eV": -0.05, "rev-vdW-DF2_prefactor_over_the_top_at_300_°C_per_s": "9.6e+12", "log10_rate_constant_per_s": {"rev-vdW-DF2": [8.2, 9.1, 9.7], "r²SCAN+rVV10": [7.6, 8.6, 9.3], "optB88-vdW": [8.1, 9.0, 9.7], "RPBE": [8.3, 9.2, 9.8], "range": [0.7, 0.6, 0.5], "range_without_RPBE": [0.6, 0.5, 0.4]}}}, "in_rev-vdW-DF2": {"apart": {"SiH2N(CH3)2*": "N to 1 Si; Si to 1 Nb and 1 Si", "SiHN(CH3)2*": "N to 1 Si; Si to 2 Nb and 1 Si", "H*": "H to 1 Nb and 1 Si"}, "along_the_path": {"before": {"eV_against_the_top_on_the_structures_mesh": -0.19, "parting_Si10–H11_Å": 1.65, "bonded": "N to 1 Si; Si to 2 Nb and 1 Si; H to 1 Nb"}, "top": {"eV_against_the_top_on_the_structures_mesh": 0.0, "parting_Si10–H11_Å": 2.19, "bonded": "N to 1 Si; Si to 2 Nb and 1 Si; H to 1 Nb"}, "after": {"eV_against_the_top_on_the_structures_mesh": -0.2, "parting_Si10–H11_Å": 3.07, "bonded": "N to 1 Si; Si to 2 Nb and 2 Si; H to 1 Nb and 1 Si"}}, "at_the_top": {"bonds_to_the_slab_Å": {"N5–Si(s)": [1.93], "Si10–Nb(s)": [2.6, 2.73], "Si10–Si(s)": [2.68], "H11–Nb(s)": [1.89]}, "own_bonds_Å": {"C1–N5": 1.48, "N5–C6": 1.49, "N5–Si10": 1.99, "Si10–H12": 1.5}, "bader_charge_e": -0.75, "bader_charges_e": {"C1": 0.29, "N5": -1.48, "C6": 0.27, "Si10": 1.0}, "work_function_eV": {"clean": 4.98, "with_it": 4.32}, "d_band_centre_of_the_bonded_atoms_when_clean_eV": 0.62, "largest_move_of_a_slab_atom_Å": 0.17, "wavenumbers_cm-1": "706i 94 108 146 190 213 223 255 289 321 334 426 482 527 553 790 864 999 1071 1093 1138 1193 1376 1404 1421 1425 1441 1444 1470 2071 2920 2927 2991 2997 3007 3028", "structure_Å": "C1 0.00 0.00 2.30; H2 0.49 -0.08 3.28; H3 -1.06 0.26 2.44; H4 0.06 -0.97 1.79; N5 0.67 1.05 1.50; C6 0.50 2.35 2.21; H7 0.95 3.16 1.63; H8 0.99 2.30 3.20; H9 -0.57 2.55 2.34; Si10 2.59 0.86 1.03; H11 2.89 2.98 0.58; H12 3.09 1.16 2.41; Si(s) 0.35 1.20 -0.40; Nb(s) 2.77 2.25 -1.16; Nb(s) 4.11 -0.61 -0.70"}}, "run_times": ["a search for a fragment's poses with the learned potential PET-MAD (99 atoms): 512 s on 16 vCPUs (AMD EPYC).", "a search for a step's saddles with the learned potential PET-MAD (99 atoms): 563 s on 16 vCPUs (AMD EPYC).", "rev-vdW-DF2 search for a saddle and its ends in our DFT code, with the learned potential PET-MAD choosing the steps, 2 runs (99 atoms): 300 to 951 s each on 16 vCPUs (AMD EPYC, Intel Xeon).", "rev-vdW-DF2 relaxation of a slab in our DFT code (87 atoms): 33 s on 16 vCPUs (AMD EPYC).", "rev-vdW-DF2 single point on a slab in our DFT code, with a search for lower electronic states, 3 runs (87 to 99 atoms): 16 to 290 s each on 16 vCPUs (AMD EPYC, Intel Xeon).", "r²SCAN+rVV10 single point on a slab in our DFT code, with a search for lower electronic states, 2 runs (87 to 99 atoms): 89 to 134 s each on 16 vCPUs (AMD EPYC).", "optB88-vdW single point on a slab in our DFT code, with a search for lower electronic states, 2 runs (87 to 99 atoms): 44 to 48 s each on 16 vCPUs (AMD EPYC).", "RPBE single point on a slab in our DFT code, with a search for lower electronic states, 2 runs (87 to 99 atoms): 24 to 117 s each on 16 vCPUs (AMD EPYC, Intel Xeon).", "searches for saddles and their ends with a learned potential, and not DFT (99 atoms): 8 s on one shared H100.", "rev-vdW-DF2 force constants of an adsorbate by finite differences in our DFT code, 2 runs (99 atoms): 698 to 1,661 s each on 16 vCPUs (AMD EPYC, Intel Xeon)."]}